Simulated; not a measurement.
{"formula": "ScCo2", "space_group": "Fd-3m", "property": "surface energy and work function", "of": {"face": "(1 1 0)", "terminations": ["half a plane of Co, with ScCo at 1.22 Å beneath it as cut", "half a plane of Co, with ScCo at 1.22 Å beneath it as cut"]}, "method": {"name": "r²SCAN on a slab", "program": "dft", "known_error": "In our r²SCAN tests on four faces of Fe and Ni, work functions were 0.25 to 1.0 eV too low, and Fe's mean surface energy matched measurement; other magnets' are untested."}, "notes": ["The slab was started in the crystal's magnetic order, and no other was tried at the face.", "The surface stress is rough: in our test on one face of a metal, it went from 0.8 to 1.9 N/m with the mesh and the thickness.", "The moments are sizes, for each element's outermost atoms, however deep those lie. Each is within a sphere whose radius is about 0.4 of its atom's shortest bond, so a change in that bond at the face changes the value by that alone.", "The cut leaves half of one plane on each side, and a face that ends in a whole plane can have very different values.", "The cut breaks 41.6 Sc–Co (2.86 Å), 17.8 Co–Co (2.44 Å) and 5.9 Sc–Sc (2.99 Å) bonds per nm², for the two new faces together.", "The slab's two sides end in the same planes, but their atoms may lie differently, so its energy and stress are their means, and any pair of numbers has one for each.", "The slab is bare and stoichiometric. A learned potential (PET-OMat) chose its cut and starting positions, from which r²SCAN relaxed it, with its middle held. A reconstruction may have been missed, and no other thickness was tried.", "The remaining notes are on the crystal's structure and ground state.", "r²SCAN can give a metal moments that are too large, or that the real one lacks, and can choose the wrong order."], "structure": {"origin_choice": 2, "cell": {"a": 6.897}, "sites": [["Sc", "8a", 0.125, 0.125, 0.125], ["Co", "16d", 0.5, 0.5, 0.5]], "relaxed_in": "r²SCAN", "starting_structure": "a measured one from the Crystallography Open Database", "slab": {"atoms": 60, "thickness_A": 12.2, "surface_cell": {"a": 4.88, "b": 13.79, "gamma": 90.0}}}, "values": {"mean_surface_energy_J_per_m2": 2.17, "work_function_eV": [3.74, 3.86], "mean_tensile_surface_stress_averaged_over_directions_N_per_m": 0.9, "outer_atoms_move_out_from_slab_middle_A": [{"Co": -0.21}, {"Co": -0.15}], "moment_within_spheres_of_topmost_atoms_μB": [{"Co": 1.93, "Sc": 0.41}, {"Co": 1.92, "Sc": 0.4}], "their_moment_within_spheres_in_the_crystal_μB": [{"Co": 1.53, "Sc": 0.43}, {"Co": 1.53, "Sc": 0.43}]}, "ground_state": {"method": "r²SCAN", "program": "dft", "energy_above_hull_meV_per_atom": 0, "magnetic_order": "ferromagnetic"}, "notes_on_the_results": {"notes": ["Another cut of this face gives 2.2 J/m², as the mean of its two sides.", "Another cut of this face gives 2.16 J/m²."]}, "run_times": {"this_property": ["The learned potential PET-OMat, first guess at the structure, which DFT may not use (6 atoms): 7 s on 4 vCPUs (Intel Xeon).", "The learned potential PET-OMat, screening and relaxations of candidate slabs, 3 runs (at most 96 atoms): from 32 s (1 face) to 98 s (7 faces) on 16 vCPUs (Intel Xeon), summing to 3.0 min.", "r²SCAN relaxation in a fixed cell (18 atoms, 64 k-points, spin-polarised, cell with vacuum, 4 steps): 3.1 min on 4 vCPUs (Intel Xeon Platinum 8488C).", "r²SCAN relaxation in a fixed cell, 6 runs (spin-polarised, cell with vacuum): from 66 s (18 atoms, 64 k-points, 5 steps) to 10 min (60 atoms, 24 k-points, 6 steps) on 16 vCPUs, summing to 25 min.", "r²SCAN relaxation in a fixed cell (30 atoms, 48 k-points, spin-polarised, cell with vacuum, 6 steps): 8 s on one H100 GPU.", "r²SCAN single point, 4 runs (spin-polarised): from 87 s (18 atoms, 144 k-points, cell with vacuum) to 9.1 min (6 atoms, 2,592 k-points) on 4 vCPUs, summing to 14 min.", "r²SCAN single point, 10 runs (spin-polarised): from 39 s (12 atoms, 1,216 k-points) to 10 min (60 atoms, 48 k-points, cell with vacuum) on 16 vCPUs, summing to 30 min.", "r²SCAN single point (30 atoms, 96 k-points, spin-polarised, cell with vacuum): 7 s on one H100 GPU.", "Together these used 17 vCPU-hours and 15 s of an H100.", "These runs were for 8 cuts of its faces together."]}}